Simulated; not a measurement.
{"material": "amorphous SiO₂/largely crystalline HfO₂ with an oxide layer of 75% Na and 25% Ga", "family": "dipole layers between amorphous silica and largely crystalline hafnia", "design": {"dopant": "Ga", "codopant": "Na", "share": 75}, "added_cations_1e14_per_cm2": {"Ga": 1.81, "Na": 5.44}, "method": "Learned potentials made this structure. NEP89 quenched the two films, and PET-MAD relaxed them, and then, with every mass set to 25 u, melted the middle of the stack at 5000 K, held it at 3200 K for 4.5 ps, cooled it to 1400 K in 9 ps and then to 100 K, and relaxed it. r²SCAN at 500 eV (PAW, Γ point, dipole correction) then relaxed it for up to 12 steps, towards 0.12 eV/Å. Atoms tagged 0 stayed where the potentials put them, and those tagged 2 moved as one body. The undoped stacks' and crystalline oxides' values were calculated beforehand in the DFT code, with the same PAW files. A threshold shift is the vacuum step of a blank, which is the same stack with a layer of HfO₂, less this stack's.", "check_against_measurements": "This method missed its check: for six elements, differences between mean shifts were 0.32 V off, where 0.25 was allowed and predicting no change gives 0.44. That supports a large change's direction, and not its size. The other quantities are unchecked. No measured shift was compared for Ga. No measured shift was compared for Na.", "limits": "There is no silicon channel, gate metal or fixed charge, and the layer was put at the interface by hand. The potentials have no explicit long-range electrostatics. PET-MAD's energies favour large dipoles more than r²SCAN's do, so it probably exaggerates differences between layers. The slab's free faces can set its gap. The melt's height is fixed by an assumed volume for each oxide, which the added thickness mostly repeats.", "note": "This is one small glass. Its step scatters from glass to glass by 0.6 to 1.2 V, depending on the layer, so only the mean of many is a prediction. A state's shares are as the DFT code divides it among the atoms, and another division would give other shares.", "zero_of_the_shifts": "The blank only adds HfO₂ to HfO₂, which should shift nothing, yet its vacuum step lies 0.26 ± 0.05 V from that of the stack with no layer, for an unknown cause. So the zero of these shifts is unsure by about that much, and those from the blank were mostly more negative than the measured ones.", "threshold_shift_of_all_cells_V": {"mean": -1.174, "standard_error": 0.081, "cells": 125, "mean_from_the_stack_with_no_layer": -0.91}, "r2SCAN": {"vacuum_step_hafnia_less_silica_eV": 0.185, "slab_gap_eV": 3.924, "highest_filled_state_shares": {"Si": 0.0, "O": 0.95, "Hf": 0.04, "Na": 0.0, "Ga": 0.0}, "lowest_empty_state_shares": {"Si": 0.34, "O": 0.62, "Hf": 0.0, "Na": 0.04, "Ga": 0.0}, "threshold_shift_V": -0.806, "largest_force_left_eV_per_angstrom": 0.637, "dopants": {"Ga": {"effective_coordination_number": 3.94, "oxygen_bond_angstrom": 1.847, "share_of_its_oxygens_on_Si": 0.29, "share_of_its_oxygens_on_Hf": 0.71}, "Na": {"effective_coordination_number": 4.2, "oxygen_bond_angstrom": 2.366, "share_of_its_oxygens_on_Si": 0.7, "share_of_its_oxygens_on_Hf": 0.43}}, "Si_O_Si_bridges": 43, "oxygens_on_one_Si": 10, "O_O_bonds": 0}, "structure_from_the_learned_potentials": {"cell_angstrom": [10.5, 10.5, 29.0], "elements": "Si O O Si Si O O O O Si O O O Si O Si O Si O O O O Si O Si Si Si Si O O Si O O O Si Si Si Si O O O O Si O O O Si O O O O O O O O Si O O O O O O O O O Si O Si O Si O Si O O O Hf O O Hf O Hf Hf Hf O O Hf Hf O Hf O O O Hf O Hf O O O O O Hf Hf O O Hf O Hf O O O O O O Hf Hf O O Hf O O O O O Hf O Hf O O O Hf O Hf O O O Hf Hf O O Hf O O O O Na O Na O O O Ga Na Na O Ga Na O Na", "tags": "01111010111010101101110001110011001101001000010100111111110111100010000121221121212121122221121111212221221111211112212212112222221221121211212111111111111111", "positions_angstrom": [[6.169, 8.598, 8.865], [1.451, 10.147, 11.261], [9.782, 3.172, 10.124], [10.39, 9.892, 11.002], [7.372, 3.996, 15.236], [3.147, 6.063, 7.105], [3.852, 5.938, 10.77], [7.966, 6.501, 6.362], [5.477, 7.992, 10.222], [8.355, 8.481, 12.573], [0.138, 0.788, 17.841], [3.481, 0.656, 8.525], [7.262, 4.644, 13.707], [1.668, 5.991, 7.796], [7.288, 9.516, 13.04], [1.436, 3.488, 6.496], [2.868, 9.368, 13.35], [2.187, 0.15, 12.612], [7.749, 8.847, 9.056], [2.37, 3.145, 14.408], [5.154, 1.279, 10.5], [2.05, 7.113, 12.154], [9.06, 3.06, 6.842], [9.16, 4.525, 7.486], [2.323, 1.757, 8.713], [10.287, 4.099, 11.406], [7.784, 5.717, 12.642], [2.218, 6.148, 10.812], [2.502, 4.258, 5.483], [5.231, 5.897, 5.705], [8.927, 7.972, 9.668], [8.95, 5.0, 11.732], [0.892, 1.212, 9.234], [1.892, 6.64, 9.275], [5.112, 6.838, 11.318], [0.99, 2.545, 13.969], [6.396, 6.218, 6.849], [3.048, 7.756, 13.294], [6.425, 4.864, 7.786], [9.197, 1.808, 7.875], [8.261, 7.062, 13.467], [5.918, 7.503, 7.705], [6.14, 3.351, 7.21], [2.119, 2.193, 7.16], [5.834, 2.175, 8.279], [2.942, 2.662, 9.944], [3.899, 4.96, 6.133], [5.262, 7.832, 16.053], [10.445, 3.09, 5.902], [4.702, 3.563, 6.46], [8.627, 4.701, 15.973], [3.327, 1.201, 12.248], [1.112, 4.974, 11.044], [0.152, 3.185, 12.672], [6.441, 5.94, 11.657], [3.992, 2.256, 11.205], [4.677, 3.472, 11.888], [9.384, 0.636, 10.51], [7.493, 2.953, 6.327], [2.971, 7.202, 14.829], [8.372, 7.64, 11.138], [10.299, 8.8, 9.816], [1.081, 0.92, 13.48], [9.209, 6.753, 8.693], [0.376, 6.528, 6.875], [5.028, 0.92, 8.944], [9.781, 9.326, 12.41], [9.854, 1.72, 9.358], [5.696, 10.062, 8.444], [9.309, 6.097, 7.245], [1.32, 4.409, 7.856], [3.795, 7.305, 16.303], [7.29, 10.147, 21.699], [7.367, 8.737, 17.898], [2.036, 2.411, 23.465], [5.54, 3.783, 21.989], [2.129, 6.17, 19.54], [9.041, 0.957, 19.734], [3.792, 6.366, 23.092], [2.079, 8.754, 19.846], [2.039, 3.781, 21.992], [5.674, 10.093, 17.96], [9.039, 9.033, 21.992], [7.424, 0.796, 17.836], [5.542, 5.221, 23.516], [7.33, 2.161, 19.442], [0.284, 7.315, 19.348], [7.288, 7.621, 21.508], [0.292, 6.368, 23.092], [0.287, 7.62, 21.508], [9.039, 7.662, 23.465], [5.409, 8.743, 19.68], [1.937, 10.032, 18.029], [5.541, 10.471, 23.515], [1.998, 4.686, 18.152], [3.809, 0.446, 17.937], [0.207, 8.748, 17.947], [0.348, 3.473, 17.874], [2.037, 7.661, 23.467], [3.187, 8.304, 17.521], [2.039, 9.032, 21.993], [7.291, 6.368, 23.091], [3.784, 7.62, 21.509], [7.313, 3.442, 17.928], [0.29, 1.118, 23.09], [0.289, 10.146, 21.702], [0.261, 2.156, 19.409], [0.355, 5.94, 17.778], [1.994, 1.014, 19.526], [3.637, 5.879, 17.159], [0.286, 2.369, 21.506], [9.029, 6.25, 19.507], [5.62, 0.975, 19.517], [9.07, 4.777, 17.98], [7.222, 7.309, 19.337], [9.039, 10.471, 23.515], [3.783, 2.369, 21.506], [5.601, 4.64, 17.942], [0.291, 4.897, 21.702], [2.04, 10.47, 23.516], [2.035, 3.529, 19.853], [5.537, 2.413, 23.461], [5.336, 6.195, 19.356], [3.722, 7.422, 19.406], [2.042, 5.22, 23.517], [3.79, 1.119, 23.09], [9.037, 2.413, 23.461], [3.79, 4.896, 21.702], [5.537, 7.662, 23.463], [9.04, 3.783, 21.99], [7.52, 2.399, 14.912], [7.29, 1.119, 23.088], [3.789, 10.145, 21.702], [9.069, 3.537, 19.817], [7.25, 5.959, 17.825], [5.539, 9.033, 21.991], [3.813, 2.029, 19.384], [7.285, 2.372, 21.505], [5.538, 3.504, 19.807], [9.047, 9.975, 18.29], [9.041, 5.221, 23.515], [9.015, 8.718, 19.897], [7.29, 4.898, 21.7], [1.808, 10.494, 16.078], [5.454, 9.335, 14.239], [5.753, 0.21, 15.993], [4.332, 4.172, 13.995], [8.985, 10.373, 15.936], [10.367, 2.315, 15.112], [4.58, 7.492, 12.728], [7.43, 0.924, 15.932], [8.783, 0.996, 13.31], [3.549, 1.606, 15.866], [3.745, 3.393, 17.866], [0.156, 0.724, 15.912], [6.508, 3.738, 10.694], [5.905, 4.347, 15.893], [7.429, 7.194, 15.879]]}, "structure_after_r2SCAN": {"cell_angstrom": [10.5, 10.5, 29.0], "elements": "Si O O Si Si O O O O Si O O O Si O Si O Si O O O O Si O Si Si Si Si O O Si O O O Si Si Si Si O O O O Si O O O Si O O O O O O O O Si O O O O O O O O O Si O Si O Si O Si O O O Hf O O Hf O Hf Hf Hf O O Hf Hf O Hf O O O Hf O Hf O O O O O Hf Hf O O Hf O Hf O O O O O O Hf Hf O O Hf O O O O O Hf O Hf O O O Hf O Hf O O O Hf Hf O O Hf O O O O Na O Na O O O Ga Na Na O Ga Na O Na", "tags": "01111010111010101101110001110011001101001000010100111111110111100010000121221121212121122221121111212221221111211112212212112222221221121211212111111111111111", "positions_angstrom": [[6.169, 8.598, 8.865], [1.386, 10.08, 11.254], [9.769, 3.17, 10.093], [10.324, 9.87, 11.016], [7.039, 3.759, 14.911], [3.147, 6.063, 7.105], [3.834, 5.842, 10.686], [7.966, 6.501, 6.362], [5.43, 7.983, 10.186], [8.242, 8.434, 12.518], [-0.317, 0.407, 17.503], [3.481, 0.656, 8.525], [7.178, 4.476, 13.397], [1.668, 5.991, 7.796], [7.103, 9.466, 12.778], [1.436, 3.488, 6.496], [2.815, 9.264, 13.305], [2.175, 0.069, 12.567], [7.749, 8.847, 9.056], [1.809, 3.17, 14.811], [5.164, 1.397, 10.488], [1.969, 7.097, 11.991], [9.06, 3.06, 6.842], [9.16, 4.525, 7.486], [2.323, 1.757, 8.713], [10.268, 4.085, 11.37], [7.736, 5.688, 12.493], [2.21, 6.059, 10.751], [2.502, 4.258, 5.483], [5.231, 5.897, 5.705], [8.917, 7.96, 9.657], [8.998, 5.06, 11.665], [0.892, 1.212, 9.234], [1.892, 6.64, 9.275], [5.073, 6.766, 11.215], [0.657, 2.437, 14.003], [6.396, 6.218, 6.849], [2.958, 7.66, 13.146], [6.425, 4.864, 7.786], [9.197, 1.808, 7.875], [8.083, 7.018, 13.415], [5.918, 7.503, 7.705], [6.14, 3.351, 7.21], [2.119, 2.193, 7.16], [5.834, 2.175, 8.279], [2.906, 2.665, 9.944], [3.899, 4.96, 6.133], [4.85, 7.835, 15.993], [10.445, 3.09, 5.902], [4.702, 3.563, 6.46], [8.297, 4.383, 15.686], [3.38, 1.004, 12.142], [1.134, 4.878, 11.0], [0.047, 3.166, 12.644], [6.41, 5.891, 11.504], [3.901, 2.235, 11.219], [4.365, 3.43, 12.103], [9.365, 0.642, 10.514], [7.493, 2.953, 6.327], [2.781, 6.924, 14.575], [8.37, 7.562, 11.11], [10.265, 8.806, 9.81], [1.165, 0.952, 13.406], [9.209, 6.753, 8.693], [0.376, 6.528, 6.875], [5.028, 0.92, 8.944], [9.67, 9.303, 12.41], [9.854, 1.72, 9.358], [5.696, 10.062, 8.444], [9.309, 6.097, 7.245], [1.32, 4.409, 7.856], [3.46, 7.045, 16.091], [6.829, 9.755, 21.344], [6.957, 8.366, 17.551], [1.575, 2.019, 23.11], [5.079, 3.391, 21.634], [1.728, 5.755, 19.118], [8.585, 0.578, 19.406], [3.331, 5.974, 22.737], [1.609, 8.352, 19.509], [1.579, 3.389, 21.636], [5.233, 9.688, 17.512], [8.578, 8.641, 21.637], [7.002, 0.421, 17.478], [5.082, 4.829, 23.16], [6.864, 1.776, 19.081], [-0.123, 6.922, 18.992], [6.828, 7.229, 21.153], [-0.169, 5.976, 22.737], [-0.174, 7.228, 21.152], [8.579, 7.27, 23.11], [4.969, 8.356, 19.31], [1.479, 9.643, 17.718], [5.081, 10.079, 23.16], [1.559, 4.251, 17.741], [3.354, 0.018, 17.582], [-0.261, 8.364, 17.607], [-0.105, 3.077, 17.522], [1.576, 7.269, 23.112], [2.633, 7.876, 17.24], [1.578, 8.64, 21.638], [6.831, 5.976, 22.736], [3.324, 7.228, 21.154], [6.861, 3.049, 17.536], [-0.171, 0.726, 22.734], [-0.171, 9.753, 21.346], [-0.19, 1.771, 19.068], [-0.079, 5.55, 17.432], [1.547, 0.633, 19.184], [3.41, 5.546, 16.784], [-0.175, 1.977, 21.15], [8.608, 5.883, 19.184], [5.175, 0.579, 19.123], [8.647, 4.414, 17.7], [6.79, 6.956, 19.015], [8.579, 10.079, 23.16], [3.322, 1.977, 21.151], [5.177, 4.294, 17.615], [-0.169, 4.505, 21.347], [1.58, 10.078, 23.161], [1.582, 3.145, 19.467], [5.076, 2.021, 23.106], [4.913, 5.797, 19.06], [3.301, 7.018, 19.102], [1.582, 4.828, 23.162], [3.329, 0.726, 22.735], [8.576, 2.021, 23.106], [3.329, 4.504, 21.347], [5.077, 7.27, 23.108], [8.579, 3.391, 21.634], [7.091, 2.166, 14.516], [6.83, 0.727, 22.733], [3.328, 9.753, 21.347], [8.606, 3.153, 19.459], [6.822, 5.596, 17.516], [5.078, 8.641, 21.636], [3.386, 1.627, 19.027], [6.824, 1.98, 21.15], [5.097, 3.113, 19.448], [8.594, 9.598, 17.974], [8.58, 4.829, 23.16], [8.551, 8.338, 19.555], [6.83, 4.506, 21.344], [1.338, 10.056, 15.748], [5.251, 9.239, 13.923], [5.312, 0.073, 15.638], [3.686, 4.209, 14.165], [8.498, 10.034, 15.554], [9.844, 1.877, 14.793], [4.504, 7.408, 12.622], [7.021, 0.709, 15.607], [8.477, 0.895, 13.109], [3.16, 1.275, 15.612], [3.339, 3.006, 17.498], [-0.3, 0.281, 15.591], [6.473, 3.264, 11.632], [5.576, 4.172, 15.504], [7.027, 6.934, 15.665]]}, "run_times": ["melt and quench of 2 cells with the learned potential PET-MAD, 64 runs (158 atoms): 2,685 to 6,241 s each on 4 vCPUs (AMD EPYC, Intel Xeon).", "r²SCAN relaxation, 125 runs (158 atoms): 138 to 780 s each on 16 vCPUs (AMD EPYC, Intel Xeon).", "HSE06 single point, 4 runs (158 atoms): 514 to 1,085 s each on 16 vCPUs (AMD EPYC, Intel Xeon)."]}